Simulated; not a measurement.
{"formula": "BaCmF5", "space_group": "C2/c", "property": "electric field gradients and quadrupole couplings", "method": {"name": "r²SCAN", "program": "dft", "known_error": "In our tests on 74 crystals, none a known magnet or with a U, 83 quadrupole couplings lay typically 10% from the measured ones, but small ones can be far off, and in four salts with nearly degenerate d orbitals Fe's Mössbauer splittings were mostly 1.6 to 3 times too large."}, "notes": ["The gradients are for atoms at rest. Vzz is the tensor's principal value of largest size. A coupling is the size of eQVzz/h, for the isotope's tabulated quadrupole moment Q (Stone, IAEA, INDC(NDS)-0833, 2021). A site's number counts its element's sites in the structure's order.", "Spin–orbit coupling is left out, which can move the gradients at and beside Cm. In our tests it moved some heavy elements' by next to nothing, and Bi's in Bi₂Se₃ by over half.", "The gradients are those of the magnetic state, whose order, uneven filling of the orbitals or slight distortion can give a site a gradient or an asymmetry that the structure's symmetry forbids. Where it makes a site's atoms differ, the largest is given. An NQR line leaves out the hyperfine field of that order, which would split it.", "The remaining notes are on the crystal's structure and ground state.", "Nearly all the compounds of Cm from which the hull is built are copies of like elements' compounds, so a missing competing phase is likelier than usual.", "The gap of a halide in r²SCAN is typically 25 to 35% too narrow, by our tests.", "With spin–orbit coupling a gap in r²SCAN is usually too narrow, so it needn't be nearer the real one than the gap without.", "r²SCAN can choose the wrong magnetic order, or give one to a crystal that really has none."], "caution": "Some of these results are doubtful; see the notes after them.", "values": {"sites": {"Ba": {"Vzz_1e21_V_per_m2": 5.9, "asymmetry": 0.73, "Vzz_axis": "at 81° to its shortest bond (to F)", "isotope": "137Ba", "quadrupole_coupling_size_MHz": 33.7, "highest_NQR_line_MHz": 18.3}, "Cm": {"Vzz_1e21_V_per_m2": null}, "F1": {"Vzz_1e21_V_per_m2": 3.39, "asymmetry": 0.54}, "F2": {"Vzz_1e21_V_per_m2": -1.58, "asymmetry": 0.97}, "F3": {"Vzz_1e21_V_per_m2": -2.8, "asymmetry": 0.65}}}, "structure": {"cell": {"a": 4.49, "b": 16.518, "c": 6.007, "beta": 92.72}, "sites": [["Ba", "4e", 0, 0.1753, 0.25], ["Cm", "4e", 0, 0.4245, 0.25], ["F", "4e", 0, 0.8766, 0.25], ["F", "8f", 0.0097, 0.3125, 0.0039], ["F", "8f", 0.2325, 0.4627, 0.5982]], "relaxed_in": "r²SCAN", "starting_structure": "a guess, made by putting other elements into another crystal's structure, with its cell estimated from like compounds, by learned potentials and a fit to DFT's volumes"}, "ground_state": {"method": "r²SCAN", "program": "dft", "energy_above_hull_meV_per_atom": 20, "magnetic_order": "antiferromagnetic"}, "notes_on_the_results": {"notes": ["In 10²¹ V/m², Vzz comes out as +24.3 (asymmetry 0.41) at Cm. That isn't given as a value, since the f shell may be partly filled, and this calculation can't be relied on for which of its orbitals are filled.", "Where the asymmetry is near 1, Vzz's sign and axis say little."]}, "run_times": {"this_property": ["r²SCAN single point with electric field gradients (28 atoms, 120 k-points, spin-polarised): 90 s on 16 vCPUs (Intel Xeon)."]}}